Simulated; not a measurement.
{"material": "amorphous Hf₅₃Zr₂₆Al₁₃Ba₈ oxynitride with 28% N", "family": "amorphous high-κ oxides", "design": {"base": "Hf", "second": "Al", "second_percent": 13, "third": "Ba", "third_percent": 8, "fourth": "Zr", "fourth_percent": 26, "nitrogen": 28}, "nominal_atomic_percent": {"Al": 4.95, "Ba": 3.05, "Hf": 20.17, "N": 17.34, "O": 44.59, "Zr": 9.9}, "method": "One cell of this glass, which learned potentials quenched from the melt and DFT then relaxed. One cell's values scatter about the glass's. Springs kept the hot anions from pairing. So fast a quench leaves more disorder than a real glass has, and the composition may really crystallise or unmix. VASP then calculated the cells in r²SCAN+rVV10 at one k-point, without spin. A cell counts as relaxed if no force is over 0.15 eV/Å. A learned potential proposes how the ions follow a strain or a field, and directions in which it slides are pinned. That can leave one cell's modulus a fifth too high. The moduli are Voigt's averages, an upper bound. Neighbours are counted within 1.32 times the cation's usual distance to its three nearest anions, and their means are over the cations. The mean bond length averages each kind of bond's median. The formation energy is from the elements' crystals and molecules, whose runs had their own cutoff and k-meshes, with no correction. The electrons' responses are plain r²SCAN's. The spectrum is of independent electrons on a finer mesh, with the empty bands raised by HSE06's shift. Tauc's line is fitted where α is 30,000 to 200,000 per cm, and no gap is given where it ends well below the cells' lowest transitions. The index is at 633 nm, from ε∞ in a finite field, with that spectrum's dispersion.", "check_against_measurements": {"summary": "Against measurements on dense films and bulk glasses of oxides and oxynitrides, this method's mean error, and its root-mean-square error in a change, were: density 1% low and 5% (45 cases); Young's modulus 18% low and 21% (29 cases); index 1% high and 3% (34 cases); dielectric constant κ 3% low and 37% (76 cases); Tauc gap 13% low and 23% (31 cases, and 1 with no value). Over amorphous materials of all sorts, they were 1% high and 2% for 50 bond lengths, and 1% high and 13% for 53 coordination numbers. No formation energy or thermal conductivity was compared.", "properties": {"density": {"bar": "met", "least_change_taken_as_resolved": "12%"}, "Young's modulus": {"bar": "missed, with an error in a change of 21% (23% among films), against a bar of 11% and 64% for predicting no change", "least_change_taken_as_resolved": "26%"}, "refractive index": {"bar": "missed, with an error in a change of 4.1% among films, against a bar of 3.5% and 19% for predicting no change", "least_change_taken_as_resolved": "7%"}, "dielectric constant κ": {"bar": "missed, with an error in a change of 37% (45% among films), against a bar of 15% and 90% for predicting no change", "least_change_taken_as_resolved": "57%"}, "Tauc gap": {"bar": "missed, with an error in a change of 23%, against a bar of 9% and 39% for predicting no change", "least_change_taken_as_resolved": "26%"}, "mean bond length": {"bar": "missed, with an error in a change of 2.7% among films, against a bar of 2% and 22% for predicting no change", "least_change_taken_as_resolved": "4%"}, "mean coordination number": {"bar": "missed, with an error in a change of 13% (15% among films), against a bar of 10% and 69% for predicting no change", "least_change_taken_as_resolved": "17%"}}}, "atoms_in_the_cell": {"Al": 5, "Ba": 3, "Hf": 19, "N": 17, "O": 43, "Zr": 10}, "density_g_per_cm3": 7.457, "youngs_modulus_gpa": 158.013, "mean_coordination": 5.919, "mean_bond_length_angstrom": 2.186, "formation_energy_ev_per_atom": -3.009, "static_dielectric_constant": 19.131, "refractive_index": 2.248, "tauc_gap_ev": 3.477, "bulk_modulus_gpa": 131.932, "shear_modulus_gpa": 60.756, "electronic_dielectric_constant": 4.807, "hse06_gap_between_levels_at_gamma_ev": 3.44, "failures": [], "structure_from_the_learned_potential": {"cubic_cell_side_angstrom": 10.884, "positions_angstrom": {"Al": [[1.633, 9.76, 2.311], [9.572, 5.461, 9.451], [3.947, 0.093, 1.155], [1.011, 6.427, 7.948], [2.557, 1.994, 3.806]], "Ba": [[9.552, 8.765, 7.65], [3.896, 5.946, 9.804], [2.17, 9.875, 9.19]], "Hf": [[4.766, 10.724, 6.989], [9.0, 5.13, 6.354], [2.468, 2.842, 7.521], [6.701, 8.987, 2.13], [7.577, 1.437, 7.556], [5.939, 3.822, 6.64], [2.244, 3.354, 0.458], [4.557, 1.831, 9.653], [9.599, 9.81, 0.498], [0.009, 1.779, 2.37], [3.794, 6.108, 2.712], [5.196, 3.227, 1.93], [8.793, 10.294, 4.531], [6.609, 6.558, 4.23], [7.78, 6.417, 0.612], [3.453, 5.739, 6.142], [10.258, 1.806, 9.8], [6.047, 9.361, 9.636], [8.057, 4.151, 2.943]], "N": [[4.707, 8.885, 8.143], [6.059, 2.281, 0.247], [1.587, 2.449, 5.311], [9.587, 0.806, 1.111], [5.292, 7.638, 2.839], [4.77, 7.274, 5.362], [3.084, 3.271, 9.494], [3.509, 1.119, 7.895], [10.148, 5.984, 7.837], [6.03, 1.771, 6.132], [9.958, 3.506, 2.883], [5.165, 5.664, 7.486], [8.091, 6.188, 2.793], [8.262, 1.598, 9.587], [7.324, 4.392, 1.022], [4.337, 2.077, 3.494], [8.733, 0.276, 6.346]], "O": [[1.675, 0.526, 3.051], [2.82, 7.047, 1.228], [7.685, 8.497, 3.974], [1.38, 7.334, 9.443], [3.658, 1.838, 0.89], [7.507, 10.847, 2.991], [2.129, 5.113, 7.569], [10.111, 5.969, 4.808], [1.622, 7.505, 6.623], [5.457, 4.979, 3.216], [6.259, 0.177, 8.407], [6.957, 2.388, 2.862], [4.641, 10.705, 10.446], [0.804, 1.98, 0.379], [7.759, 5.598, 9.562], [10.402, 10.325, 9.668], [5.73, 10.15, 5.156], [9.748, 6.626, 10.808], [6.268, 7.807, 0.261], [7.665, 6.828, 6.098], [10.116, 0.827, 4.054], [5.842, 3.052, 8.596], [3.911, 3.758, 6.212], [2.531, 10.027, 0.895], [3.798, 4.579, 1.29], [7.352, 8.355, 8.544], [9.674, 3.766, 9.919], [0.471, 2.089, 8.038], [1.244, 4.998, 0.002], [8.601, 8.292, 1.533], [5.012, 10.325, 2.439], [1.697, 3.15, 2.666], [0.626, 10.518, 6.566], [3.235, 9.903, 5.778], [7.233, 4.555, 5.014], [2.565, 5.525, 4.255], [2.337, 8.752, 3.595], [10.107, 3.562, 5.665], [7.963, 3.591, 7.422], [0.327, 6.18, 2.509], [7.404, 10.168, 0.351], [10.311, 8.886, 4.593], [0.191, 8.907, 1.666]], "Zr": [[7.539, 1.178, 1.068], [4.357, 8.97, 4.22], [5.926, 1.125, 4.194], [10.781, 1.578, 6.029], [1.407, 9.115, 5.486], [5.977, 7.44, 7.181], [9.754, 7.338, 3.233], [0.94, 6.8, 0.604], [0.485, 4.398, 4.1], [7.435, 3.539, 9.917]]}}, "structure_relaxed_by_dft": {"cubic_cell_side_angstrom": 10.875, "positions_angstrom": {"Al": [[1.624, 9.747, 2.31], [9.58, 5.461, 9.447], [3.925, 0.094, 1.159], [1.022, 6.421, 7.951], [2.564, 1.996, 3.802]], "Ba": [[9.535, 8.744, 7.636], [3.92, 5.957, 9.83], [2.153, 9.895, 9.16]], "Hf": [[4.767, 10.728, 6.974], [8.985, 5.116, 6.348], [2.448, 2.859, 7.532], [6.702, 8.982, 2.128], [7.56, 1.449, 7.569], [5.9, 3.831, 6.64], [2.248, 3.36, 0.47], [4.566, 1.82, 9.652], [9.592, 9.776, 0.481], [0.024, 1.756, 2.365], [3.788, 6.113, 2.727], [5.189, 3.237, 1.943], [8.778, 10.277, 4.517], [6.616, 6.545, 4.211], [7.794, 6.419, 0.623], [3.405, 5.759, 6.139], [10.26, 1.786, 9.799], [6.024, 9.349, 9.633], [8.079, 4.128, 2.955]], "N": [[4.666, 8.883, 8.146], [6.048, 2.323, 0.243], [1.558, 2.489, 5.278], [9.597, 0.779, 1.097], [5.309, 7.637, 2.847], [4.72, 7.277, 5.342], [3.097, 3.262, 9.489], [3.513, 1.134, 7.884], [10.142, 5.991, 7.821], [6.007, 1.756, 6.152], [9.982, 3.483, 2.881], [5.14, 5.667, 7.468], [8.095, 6.169, 2.802], [8.235, 1.609, 9.639], [7.345, 4.386, 1.025], [4.354, 2.072, 3.504], [8.714, 0.31, 6.331]], "O": [[1.688, 0.515, 3.057], [2.83, 7.053, 1.237], [7.701, 8.477, 3.964], [1.393, 7.348, 9.429], [3.665, 1.843, 0.895], [7.506, 10.836, 2.974], [2.11, 5.087, 7.59], [10.115, 5.944, 4.815], [1.696, 7.447, 6.609], [5.443, 4.983, 3.227], [6.238, 0.185, 8.421], [6.963, 2.39, 2.84], [4.641, 10.694, 10.455], [0.798, 1.999, 0.371], [7.768, 5.619, 9.564], [10.385, 10.335, 9.639], [5.729, 10.141, 5.142], [9.759, 6.636, 10.79], [6.26, 7.793, 0.26], [7.643, 6.804, 6.088], [10.121, 0.797, 4.049], [5.843, 3.053, 8.58], [3.88, 3.765, 6.21], [2.505, 10.025, 0.882], [3.794, 4.589, 1.299], [7.322, 8.363, 8.509], [9.672, 3.759, 9.885], [0.468, 2.057, 8.032], [1.263, 5.006, 10.856], [8.595, 8.265, 1.536], [4.99, 10.313, 2.439], [1.712, 3.135, 2.652], [0.634, 10.49, 6.576], [3.233, 9.92, 5.767], [7.234, 4.527, 5.001], [2.542, 5.501, 4.253], [2.317, 8.739, 3.595], [10.075, 3.534, 5.676], [7.937, 3.593, 7.421], [0.339, 6.187, 2.498], [7.412, 10.144, 0.335], [10.31, 8.874, 4.621], [0.176, 8.905, 1.684]], "Zr": [[7.542, 1.183, 1.005], [4.332, 8.992, 4.194], [5.957, 1.133, 4.195], [10.764, 1.559, 6.016], [1.418, 9.084, 5.494], [5.941, 7.453, 7.145], [9.764, 7.327, 3.252], [0.947, 6.805, 0.602], [0.513, 4.363, 4.123], [7.424, 3.571, 9.898]]}}, "run_times": ["melt and quench on the learned potential PET-MAD-S 1.6 (with VASP's single points, to correct its pressure), 6 runs (97 to 100 atoms): 5,288 to 6,688 s each on 4 vCPUs (AMD EPYC).", "r²SCAN+rVV10 relaxation in VASP, 6 runs (97 to 100 atoms): 408 to 1,506 s each on 16 vCPUs (AMD EPYC, Intel Xeon).", "r²SCAN response to a field in VASP, 4 runs (97 to 100 atoms): 1,083 to 2,421 s each on 16 vCPUs (AMD EPYC, Intel Xeon).", "r²SCAN+rVV10 force constants in VASP, 4 runs (97 to 100 atoms): 822 to 1,070 s each on 16 vCPUs (AMD EPYC).", "r²SCAN+rVV10 elastic constants in VASP, 6 runs (97 to 100 atoms): 726 to 1,523 s each on 16 vCPUs (AMD EPYC, Intel Xeon).", "HSE06 levels in VASP, 4 runs (97 to 100 atoms): 175 to 337 s each on 16 vCPUs (AMD EPYC, Intel Xeon).", "r²SCAN optical spectrum in VASP, 4 runs (97 to 100 atoms): 605 to 1,191 s each on 16 vCPUs (AMD EPYC, Intel Xeon)."]}